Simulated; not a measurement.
{"formula": "KCu7S4", "space_group": "P1", "property": "refractive index and optical absorption", "method": {"name": "r²SCAN by independent particles, moved to HSE06's gap, without excitons, local fields, phonons or spin–orbit coupling", "program": "dft", "known_error": "In our tests on 54 crystals with direct gaps over 1.2 eV, it missed the refractive index measured below the gap by 3% on average, while Abbe numbers were about a quarter too high, and absorption near the edge was often only half the measured."}, "notes": ["The onsets share the error of HSE06's gap. In our tests on 80 compounds of Cu or Ag, HSE06 missed the measured gap by 0.35 eV on average, and was usually too narrow.", "The remaining notes are on the crystal's structure and ground state.", "r²SCAN puts Cu's and Ag's filled d levels too high, so such a compound's gap is typically 0.6 to 1.1 eV too narrow, and can close."], "caution": "Some of these results are doubtful; see the notes after them.", "values": {"refractive_index_at_long_wavelengths": 2.89, "electronic_permittivity": 8.38, "refractive_index_at_589_nm": 3.26, "refractive_index_at_589_nm_by_polarisation": {"at 39° from a": 3.2, "at 26° from b": 3.22, "at 39° from c": 3.36}, "birefringence_at_long_wavelengths": 0.176, "birefringence_at_589_nm": 0.156, "abbe_number": null, "onset_of_direct_absorption_at_1_per_μm_eV": 1.5, "onset_above_band_gap_eV": 0.04, "onset_of_direct_absorption_at_10_per_μm_eV": 2.45, "direct_absorption_at_589_nm_per_μm": 5.1, "efficiency_of_an_ideal_solar_cell_0.5_μm_thick_by_direct_absorption_percent": 30.6}, "structure": {"cell": {"a": 3.857, "b": 7.337, "c": 7.327, "alpha": 85.09, "beta": 75.29, "gamma": 76.65}, "sites": [["K", "1a", 0, 0, 0], ["Cu", "1a", 0.3147, 0.4423, 0.0702], ["Cu", "1a", 0.2604, 0.928, 0.4939], ["Cu", "1a", 0.4451, 0.5897, 0.6234], ["Cu", "1a", 0.7191, 0.3784, 0.3155], ["Cu", "1a", 0.8452, 0.5816, 0.8636], ["Cu", "1a", 1.0092, 0.6569, 0.3751], ["Cu", "1a", 0.9993, 0.3208, 0.6039], ["S", "1a", 0.2808, 0.1945, 0.319], ["S", "1a", 0.4023, 0.321, 0.7891], ["S", "1a", 0.5675, 0.6652, 0.172], ["S", "1a", 0.7419, 0.8253, 0.6443]], "relaxed_in": "r²SCAN", "starting_structure": "a calculated one from the Materials Project"}, "ground_state": {"method": "r²SCAN", "program": "dft", "energy_above_hull_meV_per_atom": 27, "magnetic_order": "none"}, "notes_on_the_results": {"notes": ["Every transition is moved up by 0.76 eV, which makes the least direct gap 1.46 eV, as in HSE06. That is also its band gap.", "The transition across r²SCAN's least direct gap, at Γ, is weak: its Kane energy 2|p|²/m is 0.65 eV, as a mean over polarisations. The first transition at that point whose mean Kane energy is 1 eV or more lies 1.26 eV higher.", "Some polarisation reaches 1 per μm at 1.46 eV, and at 1.86 eV all of them do, a spread of 0.40 eV. The first polarisation lies at 19° from c and the last at 11° from b, 87° apart.", "Up to 8 eV, the mean ε₂, smoothed by 0.1 eV, has a peak of 9.0 at 4.3 eV.", "Light of 589 nm lies above the direct gap, so the index there is the real part of a complex one, which we haven't tested and which can change fast with the wavelength. The mean index rises by 0.3536 from 656 to 486 nm, for an Abbe number of 6.4, which doesn't count, since the crystal absorbs at or near those wavelengths.", "Sunlight (AM1.5G) offers 30.4 mA/cm² above the band gap of 1.46 eV, of which a film 500 nm thick on a mirror, with no reflection at its front, absorbs 28.6. With only the radiative loss of a perfect absorber with that gap, a film's efficiency would be 30.6%. That is as uncertain as the absorption near the edge.", "The shift exceeds the gap that it corrects, so the strength of the absorption near the edge is uncertain."]}, "run_times": {"this_property": ["HSE06 single point with band energies (12 atoms, 84 k-points, bands at 3 k-points): 51 s on 16 vCPUs (AMD EPYC).", "r²SCAN single point with independent-particle optics (12 atoms, 216 k-points, 108-point k-mesh for the optics, 124 bands, k·p interpolation between the k-points): 40 s on 16 vCPUs (Intel Xeon).", "r²SCAN single point with independent-particle optics (12 atoms, 216 k-points, 1 k-point for the optics, 17 empty bands): 75 s on 16 vCPUs (Intel Xeon).", "Together these used 44 vCPU-minutes."]}}